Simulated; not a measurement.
{"series": "Hf adatoms at steps of Pt", "what_changes": "the step", "about": "These values are gathered from the members' own records, and the series may have further members that aren't given here. A pair of members is compared in the methods that have both. The methods disagree on it if two put it in opposite orders, each by more than any stated margin, and it's otherwise too close to tell if one is within that margin. Signs are counted likewise. A percentage is null where the mean size is within the margin. Agreement between methods doesn't show that they're right.", "quantities": [{"quantity": "barrier for hopping along the step's foot, in eV", "methods_and_checks": ["Plane-wave PAW in the DFT code. Sites and paths were searched on a learned potential that was corrected to each member's first method, and were converged in every semilocal one, while any hybrid's values are single points. The steps lie only four to six rows apart, and wider terraces weren't tried. That, the slab's thinness and its k-mesh can each move a small value by a large part of itself. A barrier for hopping is the highest saddle on the lowest route that was found from the adatom's lowest site to a copy of it, less that site's energy. Against 5 measured barriers along steps, r²SCAN+rVV10's median error is 35% (0.27 eV), and against 10 measured Ehrlich–Schwoebel barriers it is 0.15 eV (120% of their mean size), with 0.68 eV the worst. PBEsol's are 39% and 136%, and RPBE's 30% and 98%. Always guessing the median measured value would err by 18% and 0.05 eV (44%), so both miss our marks. It was noticed afterwards that one measured descent probably counts from a trap at the step's brink. Counted so, r²SCAN+rVV10's median error falls to 0.10 eV (85%), which still misses. Real steps have kinks, at which descent can be easier."], "members": [{"member": "a B step (with a triangular microfacet) of Pt(111)", "note": "Its own record lists a doubt, and the adatom is only metastable on the surface.", "PBEsol": 0.655, "r²SCAN+rVV10": 0.667}, {"member": "a close-packed step of Pt(100)", "note": "Its own record lists a doubt, and the adatom is only metastable on the surface.", "r²SCAN+rVV10": 0.884, "PBEsol": 0.885, "RPBE": 0.809}, {"member": "an A step (with a square microfacet) of Pt(111)", "note": "Its own record lists a doubt, and the adatom is only metastable on the surface.", "PBEsol": 0.814, "r²SCAN+rVV10": 0.776, "RPBE": 0.741}], "agreement": {"margin": 0.02, "all methods": {"on_each_member's_sign": {"agree": 3, "disagree": 0}, "on_each_pair's_order": {"agree": 3, "disagree": 0}}, "r²SCAN+rVV10 against PBEsol": {"on_each_member's_sign": {"agree": 3, "disagree": 0}, "on_each_pair's_order": {"agree": 3, "disagree": 0}, "mean_difference": -0.009, "mean_absolute_difference_as_percent_of_the_mean_size": 2.2, "mean_absolute_difference_in_changes_between_members_as_percent_of_their_mean_size": 21.7}, "RPBE against PBEsol": {"on_each_member's_sign": {"agree": 2, "disagree": 0}, "on_each_pair's_order": {"agree": 1, "disagree": 0}, "mean_difference": -0.0745, "mean_absolute_difference_as_percent_of_the_mean_size": 8.8, "mean_absolute_difference_in_changes_between_members_as_percent_of_their_mean_size": 4.2}}}, {"quantity": "Ehrlich–Schwoebel barrier, by a hop, in eV", "methods_and_checks": ["Plane-wave PAW in the DFT code. Sites and paths were searched on a learned potential that was corrected to each member's first method, and were converged in every semilocal one, while any hybrid's values are single points. The steps lie only four to six rows apart, and wider terraces weren't tried. That, the slab's thinness and its k-mesh can each move a small value by a large part of itself. An Ehrlich–Schwoebel barrier is the descent's saddle less that of the terrace's hop. Against 5 measured barriers along steps, r²SCAN+rVV10's median error is 35% (0.27 eV), and against 10 measured Ehrlich–Schwoebel barriers it is 0.15 eV (120% of their mean size), with 0.68 eV the worst. PBEsol's are 39% and 136%, and RPBE's 30% and 98%. Always guessing the median measured value would err by 18% and 0.05 eV (44%), so both miss our marks. It was noticed afterwards that one measured descent probably counts from a trap at the step's brink. Counted so, r²SCAN+rVV10's median error falls to 0.10 eV (85%), which still misses. Real steps have kinks, at which descent can be easier."], "members": [{"member": "a B step (with a triangular microfacet) of Pt(111)", "note": "Its own record lists a doubt, and the adatom is only metastable on the surface.", "PBEsol": 0.94, "r²SCAN+rVV10": 1.083, "RPBE": 0.942}, {"member": "a close-packed step of Pt(100)", "note": "Its own record lists a doubt, and the adatom is only metastable on the surface.", "PBEsol": 0.664, "RPBE": 0.574}, {"member": "an A step (with a square microfacet) of Pt(111)", "note": "Its own record lists a doubt, and the adatom is only metastable on the surface.", "PBEsol": 0.913, "RPBE": 0.893}]}, {"quantity": "Ehrlich–Schwoebel barrier, by exchange, in eV", "methods_and_checks": ["Plane-wave PAW in the DFT code. Sites and paths were searched on a learned potential that was corrected to each member's first method, and were converged in every semilocal one, while any hybrid's values are single points. The steps lie only four to six rows apart, and wider terraces weren't tried. That, the slab's thinness and its k-mesh can each move a small value by a large part of itself. An Ehrlich–Schwoebel barrier is the descent's saddle less that of the terrace's hop. Against 5 measured barriers along steps, r²SCAN+rVV10's median error is 35% (0.27 eV), and against 10 measured Ehrlich–Schwoebel barriers it is 0.15 eV (120% of their mean size), with 0.68 eV the worst. PBEsol's are 39% and 136%, and RPBE's 30% and 98%. Always guessing the median measured value would err by 18% and 0.05 eV (44%), so both miss our marks. It was noticed afterwards that one measured descent probably counts from a trap at the step's brink. Counted so, r²SCAN+rVV10's median error falls to 0.10 eV (85%), which still misses. Real steps have kinks, at which descent can be easier."], "members": [{"member": "a B step (with a triangular microfacet) of Pt(111)", "note": "Its own record lists a doubt, and the adatom is only metastable on the surface.", "PBEsol": 0.257, "r²SCAN+rVV10": 0.314, "RPBE": 0.274}, {"member": "a close-packed step of Pt(100)", "note": "Its own record lists a doubt, and the adatom is only metastable on the surface.", "PBEsol": -0.712, "RPBE": -0.827}, {"member": "an A step (with a square microfacet) of Pt(111)", "note": "Its own record lists a doubt, and the adatom is only metastable on the surface.", "PBEsol": -0.062, "RPBE": -0.107}]}, {"quantity": "energy at the step's foot, from the terrace, in eV", "methods_and_checks": ["Plane-wave PAW in the DFT code. Sites and paths were searched on a learned potential that was corrected to each member's first method, and were converged in every semilocal one, while any hybrid's values are single points. The steps lie only four to six rows apart, and wider terraces weren't tried. That, the slab's thinness and its k-mesh can each move a small value by a large part of itself. It is negative where the step's foot binds the adatom more strongly than the terrace does. It wasn't checked against measurements."], "members": [{"member": "a B step (with a triangular microfacet) of Pt(111)", "note": "Its own record lists a doubt, and the adatom is only metastable on the surface.", "PBEsol": -1.233, "r²SCAN+rVV10": -1.258, "RPBE": -1.016}, {"member": "a close-packed step of Pt(100)", "note": "Its own record lists a doubt, and the adatom is only metastable on the surface."}, {"member": "an A step (with a square microfacet) of Pt(111)", "note": "Its own record lists a doubt, and the adatom is only metastable on the surface.", "PBEsol": -1.559, "RPBE": -1.372}]}, {"quantity": "adsorption energy at the step's foot, in eV", "methods_and_checks": ["Plane-wave PAW in the DFT code. Sites and paths were searched on a learned potential that was corrected to each member's first method, and were converged in every semilocal one, while any hybrid's values are single points. The steps lie only four to six rows apart, and wider terraces weren't tried. That, the slab's thinness and its k-mesh can each move a small value by a large part of itself. An adsorption energy is from the clean slab and the free atom, and is negative where the atom binds. Against 26 measured adsorption energies of metal atoms, nearly all on metals, r²SCAN+rVV10's median error is 26% (0.53 eV; always guessing the measured median gives 15%), and it binds too strongly in 21. That misses our mark of 10%."], "members": [{"member": "a B step (with a triangular microfacet) of Pt(111)", "note": "Its own record lists a doubt, and the adatom is only metastable on the surface.", "PBEsol": -9.815, "r²SCAN+rVV10": -9.638, "RPBE": -8.386}, {"member": "a close-packed step of Pt(100)", "note": "Its own record lists a doubt, and the adatom is only metastable on the surface.", "r²SCAN+rVV10": -10.116, "PBEsol": -10.237, "RPBE": -8.822}, {"member": "an A step (with a square microfacet) of Pt(111)", "note": "Its own record lists a doubt, and the adatom is only metastable on the surface.", "PBEsol": -10.129, "r²SCAN+rVV10": -9.92, "RPBE": -8.713}], "agreement": {"margin": 0.02, "all methods": {"on_each_member's_sign": {"agree": 3, "disagree": 0}, "on_each_pair's_order": {"agree": 3, "disagree": 0}}, "r²SCAN+rVV10 against PBEsol": {"on_each_member's_sign": {"agree": 3, "disagree": 0}, "on_each_pair's_order": {"agree": 3, "disagree": 0}, "mean_difference": 0.169, "mean_absolute_difference_as_percent_of_the_mean_size": 1.7, "mean_absolute_difference_in_changes_between_members_as_percent_of_their_mean_size": 20.9}, "RPBE against PBEsol": {"on_each_member's_sign": {"agree": 3, "disagree": 0}, "on_each_pair's_order": {"agree": 3, "disagree": 0}, "mean_difference": 1.42, "mean_absolute_difference_as_percent_of_the_mean_size": 14.1, "mean_absolute_difference_in_changes_between_members_as_percent_of_their_mean_size": 3.3}}}]}